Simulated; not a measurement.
{"material": "amorphous SiO₂/largely crystalline HfO₂ with an oxide layer of 50% Ge and 50% Lu", "family": "dipole layers between amorphous silica and largely crystalline hafnia", "design": {"dopant": "Ge", "codopant": "Lu", "share": 50}, "added_cations_1e14_per_cm2": {"Ge": 3.63, "Lu": 3.63}, "method": "Learned potentials made this structure. NEP89 quenched the two films, and PET-MAD relaxed them, and then, with every mass set to 25 u, melted the middle of the stack at 5000 K, held it at 3200 K for 4.5 ps, cooled it to 1400 K in 9 ps and then to 100 K, and relaxed it. r²SCAN at 500 eV (PAW, Γ point, dipole correction) then relaxed it for up to 12 steps, towards 0.12 eV/Å. Atoms tagged 0 stayed where the potentials put them, and those tagged 2 moved as one body. The undoped stacks' and crystalline oxides' values were calculated beforehand in the DFT code, with the same PAW files. A threshold shift is the vacuum step of a blank, which is the same stack with a layer of HfO₂, less this stack's.", "check_against_measurements": "This method missed its check: for six elements, differences between mean shifts were 0.32 V off, where 0.25 was allowed and predicting no change gives 0.44. That supports a large change's direction, and not its size. The other quantities are unchecked. No measured shift was compared for Ge. No measured shift was compared for Lu.", "limits": "There is no silicon channel, gate metal or fixed charge, and the layer was put at the interface by hand. The potentials have no explicit long-range electrostatics. PET-MAD's energies favour large dipoles more than r²SCAN's do, so it probably exaggerates differences between layers. The slab's free faces can set its gap. The melt's height is fixed by an assumed volume for each oxide, which the added thickness mostly repeats.", "note": "This is one small glass. Its step scatters from glass to glass by 0.6 to 1.2 V, depending on the layer, so only the mean of many is a prediction. A state's shares are as the DFT code divides it among the atoms, and another division would give other shares.", "zero_of_the_shifts": "The blank only adds HfO₂ to HfO₂, which should shift nothing, yet its vacuum step lies 0.26 ± 0.05 V from that of the stack with no layer, for an unknown cause. So the zero of these shifts is unsure by about that much, and those from the blank were mostly more negative than the measured ones. This layer's mean shift is negative from the blank and positive from the stack with no layer, so the calculation doesn't show which way it moves a threshold.", "threshold_shift_of_all_cells_V": {"mean": -0.124, "standard_error": 0.075, "cells": 124, "mean_from_the_stack_with_no_layer": 0.142}, "r2SCAN": {"vacuum_step_hafnia_less_silica_eV": -2.346, "slab_gap_eV": 3.341, "highest_filled_state_shares": {"O": 0.93, "Si": 0.03, "Hf": 0.0, "Ge": 0.0, "Lu": 0.04}, "lowest_empty_state_shares": {"O": 0.46, "Si": 0.0, "Hf": 0.48, "Ge": 0.04, "Lu": 0.01}, "threshold_shift_V": 1.056, "largest_force_left_eV_per_angstrom": 0.333, "dopants": {"Ge": {"effective_coordination_number": 3.98, "oxygen_bond_angstrom": 1.757, "share_of_its_oxygens_on_Si": 0.21, "share_of_its_oxygens_on_Hf": 0.57}, "Lu": {"effective_coordination_number": 4.53, "oxygen_bond_angstrom": 2.177, "share_of_its_oxygens_on_Si": 0.39, "share_of_its_oxygens_on_Hf": 0.61}}, "Si_O_Si_bridges": 42, "oxygens_on_one_Si": 12, "O_O_bonds": 0}, "structure_from_the_learned_potentials": {"cell_angstrom": [10.5, 10.5, 29.0], "elements": "O O O Si O Si Si Si Si O O O Si O O Si O O Si O Si O O Si O Si O Si O Si O O O O O Si O O Si O Si O O O O O O Si O O O O O O O Si O Si Si Si Si O Si O O O O O Si O O O O Hf O Hf Hf O O O O O O O O O Hf Hf O O O Hf O Hf O O O O Hf O Hf O O O Hf O Hf Hf O O O O Hf Hf Hf O Hf Hf O Hf O O O Hf Hf Hf O O O Hf O Hf O O O O O O O O Hf O O O O O Ge Lu O O O Ge O Lu O Lu O O O O Ge Lu Ge O O O", "tags": "1010011110010111110000110000100011111101010100100001000111101011010101002212212212222111212111222221221121112122122111121111221212211121211112221111111111111111111111", "positions_angstrom": [[2.49, 5.359, 10.332], [8.64, 5.703, 7.472], [1.884, 9.679, 9.018], [5.654, 4.928, 6.662], [6.681, 10.021, 8.771], [5.401, 0.456, 8.678], [1.651, 3.616, 14.096], [2.338, 5.793, 11.885], [1.448, 4.745, 9.2], [6.353, 4.644, 8.108], [8.553, 8.902, 7.353], [3.002, 3.712, 14.934], [1.719, 0.686, 8.453], [7.374, 0.84, 11.378], [0.869, 2.332, 13.456], [8.639, 10.325, 11.331], [4.32, 9.808, 8.306], [1.185, 9.032, 13.81], [2.967, 1.622, 5.884], [2.766, 3.223, 5.572], [8.082, 9.222, 8.851], [2.188, 3.916, 7.941], [7.744, 7.819, 9.628], [0.851, 7.401, 13.839], [8.873, 7.211, 5.324], [7.969, 4.474, 8.318], [9.904, 9.843, 5.312], [2.728, 4.519, 6.526], [8.586, 4.23, 12.572], [0.227, 0.651, 5.854], [0.451, 7.987, 6.694], [4.494, 1.259, 5.39], [6.383, 3.346, 11.401], [9.093, 10.08, 9.784], [8.236, 4.379, 9.889], [3.179, 8.78, 8.829], [1.613, 1.522, 9.798], [5.836, 8.169, 11.542], [8.563, 2.838, 5.931], [9.368, 2.056, 16.962], [8.208, 5.837, 5.901], [5.156, 1.268, 10.068], [2.876, 1.287, 7.478], [5.178, 1.283, 12.651], [8.455, 3.114, 7.544], [5.592, 3.574, 5.796], [1.942, 4.39, 12.643], [9.53, 8.482, 6.14], [0.432, 0.506, 7.469], [6.58, 5.996, 5.854], [1.726, 0.815, 5.191], [1.161, 6.837, 12.328], [4.114, 5.325, 6.788], [0.811, 6.047, 8.48], [7.326, 1.817, 5.515], [7.318, 7.683, 11.189], [3.832, 9.343, 12.47], [4.434, 0.058, 13.374], [4.248, 8.007, 11.65], [1.43, 6.865, 7.228], [6.032, 1.736, 11.353], [1.761, 5.754, 6.077], [7.553, 4.518, 11.341], [0.349, 3.935, 10.002], [8.563, 4.352, 5.245], [3.73, 6.598, 12.295], [5.712, 1.647, 7.629], [3.632, 8.073, 10.186], [5.797, 2.002, 6.058], [8.255, 8.836, 11.942], [2.737, 7.598, 7.858], [9.898, 2.016, 5.55], [8.203, 2.992, 21.995], [9.677, 9.991, 23.38], [1.143, 3.874, 17.748], [9.679, 2.991, 23.38], [1.84, 8.241, 22.277], [4.687, 8.015, 19.606], [0.473, 4.739, 23.747], [2.953, 6.491, 21.992], [9.221, 3.727, 18.881], [5.674, 6.493, 21.798], [8.532, 1.242, 23.808], [3.28, 4.741, 23.806], [8.201, 6.494, 21.996], [8.466, 10.397, 18.242], [3.942, 2.643, 19.735], [5.757, 9.691, 19.602], [0.472, 8.242, 23.75], [3.018, 9.399, 16.17], [5.672, 9.991, 21.799], [9.166, 10.031, 20.139], [6.53, 5.075, 17.16], [8.368, 6.874, 19.074], [0.426, 2.99, 21.792], [5.721, 1.241, 23.755], [2.955, 2.991, 21.992], [8.532, 8.243, 23.809], [4.426, 2.99, 23.382], [5.205, 9.785, 17.623], [7.09, 1.242, 22.284], [3.279, 1.242, 23.805], [3.51, 2.316, 17.92], [1.958, 7.974, 20.144], [7.091, 4.742, 22.282], [10.0, 6.12, 18.035], [0.852, 7.786, 18.37], [10.04, 10.445, 16.981], [0.424, 9.99, 21.793], [9.825, 8.186, 19.667], [0.424, 6.492, 21.793], [8.533, 4.744, 23.807], [3.392, 6.574, 19.812], [7.088, 8.243, 22.285], [1.842, 4.74, 22.277], [2.042, 1.732, 20.009], [0.661, 3.193, 19.603], [9.887, 4.199, 16.877], [7.212, 5.341, 19.882], [4.424, 9.991, 23.383], [10.314, 8.421, 16.703], [0.859, 0.652, 15.601], [1.974, 4.639, 20.21], [8.649, 7.962, 15.581], [1.841, 1.242, 22.276], [9.677, 6.492, 23.38], [6.622, 7.512, 15.18], [5.721, 4.741, 23.752], [8.182, 2.572, 14.608], [4.424, 6.49, 23.382], [5.676, 2.99, 21.798], [4.952, 8.658, 16.026], [7.728, 7.644, 17.469], [6.295, 2.836, 18.818], [3.279, 8.241, 23.804], [7.396, 8.51, 20.16], [0.472, 1.242, 23.748], [7.274, 0.787, 20.179], [1.048, 9.94, 18.286], [5.312, 9.858, 14.545], [8.197, 1.993, 18.703], [2.952, 9.992, 21.992], [8.201, 9.992, 21.996], [5.72, 8.241, 23.757], [7.243, 6.104, 11.553], [8.596, 5.271, 15.552], [6.042, 5.878, 15.656], [9.65, 1.214, 14.183], [4.413, 0.68, 19.778], [4.479, 4.754, 19.346], [3.105, 0.696, 14.05], [7.972, 4.227, 14.253], [9.847, 1.418, 19.83], [0.597, 2.382, 11.284], [9.776, 0.676, 12.097], [3.073, 0.295, 18.068], [8.819, 9.959, 15.323], [6.272, 4.784, 14.32], [1.748, 6.703, 14.97], [4.457, 6.554, 16.065], [6.123, 4.567, 18.763], [2.511, 5.258, 16.251], [2.042, 10.096, 14.856], [9.758, 7.318, 14.108], [2.462, 6.609, 18.037], [0.542, 4.222, 15.186]]}, "structure_after_r2SCAN": {"cell_angstrom": [10.5, 10.5, 29.0], "elements": "O O O Si O Si Si Si Si O O O Si O O Si O O Si O Si O O Si O Si O Si O Si O O O O O Si O O Si O Si O O O O O O Si O O O O O O O Si O Si Si Si Si O Si O O O O O Si O O O O Hf O Hf Hf O O O O O O O O O Hf Hf O O O Hf O Hf O O O O Hf O Hf O O O Hf O Hf Hf O O O O Hf Hf Hf O Hf Hf O Hf O O O Hf Hf Hf O O O Hf O Hf O O O O O O O O Hf O O O O O Ge Lu O O O Ge O Lu O Lu O O O O Ge Lu Ge O O O", "tags": "1010011110010111110000110000100011111101010100100001000111101011010101002212212212222111212111222221221121112122122111121111221212211121211112221111111111111111111111", "positions_angstrom": [[2.595, 5.253, 10.262], [8.64, 5.703, 7.472], [1.879, 9.686, 9.04], [5.654, 4.928, 6.662], [6.681, 10.021, 8.771], [5.41, 0.47, 8.696], [1.893, 3.417, 14.052], [2.483, 5.64, 11.816], [1.458, 4.735, 9.181], [6.353, 4.644, 8.108], [8.553, 8.902, 7.353], [3.295, 3.55, 14.796], [1.719, 0.686, 8.453], [7.513, 0.878, 11.352], [1.104, 2.11, 13.49], [8.718, 10.292, 11.338], [4.313, 9.817, 8.384], [1.377, 8.894, 13.781], [2.967, 1.622, 5.884], [2.766, 3.223, 5.572], [8.082, 9.222, 8.851], [2.188, 3.916, 7.941], [7.815, 7.79, 9.613], [1.071, 7.257, 13.752], [8.873, 7.211, 5.324], [7.969, 4.474, 8.318], [9.904, 9.843, 5.312], [2.728, 4.519, 6.526], [8.803, 4.02, 12.521], [0.227, 0.651, 5.854], [0.451, 7.987, 6.694], [4.494, 1.259, 5.39], [6.483, 3.322, 11.484], [9.12, 10.06, 9.781], [8.253, 4.344, 9.882], [3.166, 8.769, 8.862], [1.571, 1.545, 9.786], [5.91, 7.987, 11.424], [8.563, 2.838, 5.931], [9.624, 1.56, 17.015], [8.208, 5.837, 5.901], [5.231, 1.291, 10.098], [2.876, 1.287, 7.478], [5.351, 1.15, 12.672], [8.455, 3.114, 7.544], [5.592, 3.574, 5.796], [2.049, 4.226, 12.58], [9.53, 8.482, 6.14], [0.432, 0.506, 7.469], [6.58, 5.996, 5.854], [1.726, 0.815, 5.191], [1.345, 6.716, 12.239], [4.114, 5.325, 6.788], [0.811, 6.047, 8.48], [7.326, 1.817, 5.515], [7.436, 7.611, 11.175], [4.036, 9.147, 12.595], [4.675, -0.096, 13.422], [4.336, 7.87, 11.628], [1.43, 6.865, 7.228], [6.139, 1.714, 11.371], [1.761, 5.754, 6.077], [7.688, 4.457, 11.374], [0.366, 3.966, 10.032], [8.563, 4.352, 5.245], [3.886, 6.415, 12.232], [5.712, 1.647, 7.629], [3.585, 8.069, 10.242], [5.797, 2.002, 6.058], [8.288, 8.814, 11.944], [2.737, 7.598, 7.858], [9.898, 2.016, 5.55], [8.471, 2.502, 22.017], [9.945, 9.501, 23.401], [1.34, 3.341, 17.718], [9.946, 2.501, 23.402], [2.107, 7.751, 22.298], [4.939, 7.571, 19.66], [0.74, 4.249, 23.769], [3.22, 6.001, 22.014], [9.456, 3.28, 18.867], [5.941, 6.003, 21.82], [8.799, 0.752, 23.83], [3.548, 4.251, 23.828], [8.469, 6.004, 22.018], [8.749, 9.918, 18.282], [4.19, 2.236, 19.774], [6.025, 9.241, 19.622], [0.74, 7.752, 23.772], [3.285, 9.1, 16.134], [5.94, 9.501, 21.82], [9.44, 9.568, 20.165], [6.656, 4.596, 17.076], [8.65, 6.406, 19.132], [0.694, 2.5, 21.814], [5.989, 0.751, 23.777], [3.223, 2.501, 22.013], [8.8, 7.753, 23.83], [4.694, 2.5, 23.404], [5.482, 9.357, 17.646], [7.358, 0.752, 22.305], [3.547, 0.752, 23.827], [3.783, 1.887, 17.964], [2.224, 7.488, 20.186], [7.359, 4.252, 22.304], [10.31, 5.663, 18.118], [1.099, 7.334, 18.428], [10.301, 9.992, 16.993], [0.691, 9.5, 21.815], [10.098, 7.725, 19.734], [0.692, 6.002, 21.815], [8.801, 4.254, 23.829], [3.664, 6.112, 19.822], [7.356, 7.752, 22.307], [2.11, 4.249, 22.298], [2.304, 1.254, 20.01], [0.906, 2.71, 19.582], [10.134, 3.749, 16.843], [7.462, 4.879, 19.867], [4.691, 9.501, 23.405], [10.581, 7.956, 16.736], [1.114, 0.354, 15.677], [2.278, 4.113, 20.219], [8.946, 7.497, 15.616], [2.108, 0.752, 22.298], [9.945, 6.002, 23.401], [6.882, 7.254, 15.216], [5.989, 4.25, 23.774], [8.855, 2.657, 14.895], [4.692, 6.0, 23.404], [5.944, 2.5, 21.82], [5.227, 8.418, 15.952], [8.007, 7.135, 17.526], [6.572, 2.393, 18.82], [3.547, 7.751, 23.826], [7.656, 8.037, 20.191], [0.74, 0.752, 23.769], [7.54, 0.312, 20.206], [1.301, 9.475, 18.328], [5.62, 9.719, 14.558], [8.459, 1.526, 18.724], [3.219, 9.501, 22.014], [8.468, 9.502, 22.017], [5.988, 7.751, 23.779], [7.51, 6.057, 11.661], [8.926, 5.239, 15.595], [6.284, 5.604, 15.662], [9.922, 0.936, 14.28], [4.699, 0.254, 19.816], [4.768, 4.314, 19.371], [3.361, 0.525, 14.142], [8.392, 4.182, 14.251], [10.094, 0.976, 19.878], [0.622, 2.404, 11.323], [9.87, 0.565, 12.166], [3.305, -0.114, 18.151], [9.114, 9.572, 15.362], [6.658, 4.58, 14.289], [2.017, 6.557, 14.841], [4.695, 6.303, 15.981], [6.39, 4.119, 18.722], [2.776, 5.099, 16.108], [2.307, 9.865, 14.862], [9.99, 7.104, 14.002], [2.738, 6.185, 18.042], [0.854, 4.053, 15.201]]}, "run_times": ["melt and quench of 2 cells with the learned potential PET-MAD, 64 runs (166 atoms): 2,081 to 5,269 s each on 4 vCPUs (AMD EPYC, Intel Xeon).", "r²SCAN relaxation, 128 runs (166 atoms): 111 to 739 s each on 16 vCPUs (AMD EPYC, Intel Xeon).", "HSE06 single point, 4 runs (166 atoms): 415 to 2,049 s each on 16 vCPUs (AMD EPYC, Intel Xeon)."]}